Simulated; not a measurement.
{"formula": "Ag3Cu2F7", "space_group": "I4/mmm", "property": "relaxed structure and formation energy", "method": {"name": "r²SCAN", "program": "dft", "known_error": "On oxides and halides in our tests, it missed measured formation enthalpies by 0.07 eV per atom and volumes by 1% on average. Its competing phases and elements may have used any of our builds. Put on one zero, their energies agreed within 0.13 meV per atom in nine of ten, but about one magnetic run in fifty ended in another state."}, "notes": ["The hull is built from a list of measured and predicted phases of these elements, in the same method. Most of those were relaxed by a learned potential and then loosely by DFT, which in a few left the potential's cell as it was.", "In our tests the cohesive energies of 22 transition metals missed by 0.4 eV per atom on average, and a compound carries its elements' errors in proportion.", "The states at the Fermi level are averaged over about 0.1 eV.", "A label such as Ag1 counts that element's sites, in the structure's order.", "The formation energy is relative to fcc Ag, fcc Cu and F₂ molecules.", "Our list of phases has no other structure of this formula, so none was compared.", "Without a U, r²SCAN can turn an insulating oxide or halide with moments into a metal.", "r²SCAN can give a metal moments that are too large, or that the real one lacks, and can choose the wrong order."], "caution": "Some of these results are doubtful; see the notes after them.", "structure": {"cell": {"a": 4.031, "c": 19.223}, "sites": [["Ag", "2a", 0, 0, 0], ["Ag", "4e", 0, 0, 0.1826], ["Cu", "4e", 0, 0, 0.3999], ["F", "2b", 0, 0, 0.5], ["F", "4e", 0, 0, 0.3005], ["F", "8g", 0, 0.5, 0.0965]], "relaxed_in": "r²SCAN", "before_relaxation": {"source": "a calculated one from the Alexandria database", "space_group": "I4/mmm", "cell": {"a": 4.028, "c": 20.209}, "sites": [["Ag", "2a", 0, 0, 0], ["Ag", "4e", 0, 0, 0.1869], ["Cu", "4e", 0, 0, 0.4002], ["F", "2b", 0, 0, 0.5], ["F", "4e", 0, 0, 0.3004], ["F", "8g", 0, 0.5, 0.0978]]}}, "values": {"formation_energy_eV_per_atom": -1.461, "energy_above_hull_meV_per_atom": 51, "cohesive_energy_eV_per_atom": 3.34, "band_gap_eV": 0.0, "states_at_fermi_level_per_eV_per_atom": 0.15, "unenhanced_sommerfeld_coefficient_mJ_per_K2_per_mol_of_atoms": 0.36, "density_g_per_cm3": 6.2, "volume_Å3_per_atom": 13.02, "magnetic_order": "antiferromagnetic", "kind_of_order_is_decided_in_this_method": true, "net_moment_μB_per_formula_unit": 0.0, "dimensions_of_bonding": 3, "is_polar": false, "nearest_neighbours_Å": {"Cu–F": 1.91, "Ag–F": 2.27}, "neighbours": {"Ag1": "12 F (8 at 2.74 and 4 at 2.85 Å) [AgF₁₂ cuboctahedron]", "Ag2": "9 F (1 at 2.27, 4 at 2.61 and 4 at 2.87 Å)", "Cu": "6 F (1 at 1.91, 1 at 1.92 and 4 at 2.02 Å) [CuF₆ octahedron]", "F1": "2 Cu at 1.92 Å (180° apart) and 4 Ag at 2.85 Å", "F2": "1 Cu at 1.91 Å and 5 Ag (1 at 2.27 and 4 at 2.87 Å)", "F3": "2 Cu at 2.02 Å (176° apart) and 4 Ag (2 at 2.61 and 2 at 2.74 Å)"}, "shortest_distances_of_other_pairs_Å": {"Ag–Cu": 3.26, "Ag–Ag": 3.51, "Cu–Cu": 3.85}, "lowest_mixture_of_other_formulas": [{"formula": "Ag2CuF4", "space_group": "P2_1/c", "share_of_atoms": 0.583, "formation_energy_eV_per_atom": -1.465, "structure_is_from": "our own calculations"}, {"formula": "AgCuF3", "space_group": "P-1", "share_of_atoms": 0.417, "formation_energy_eV_per_atom": -1.578, "structure_is_from": "the Materials Project"}], "energy_above_that_mixture_meV_per_atom": 51}, "notes_on_the_results": {"notes": ["A learned potential took the relaxation's first steps, and DFT finished it. Its relaxation looked for no distortion of lower symmetry, except any that an order of spins or orbitals brings. A separate calculation of its harmonic phonons, in the same method, gave an imaginary mode. That may mean that the crystal would distort at 0 K, but in a metal or a magnet it can also be only an error of that calculation. These values are for the structure as given.", "Through its 12 F, Ag1 shares faces with 6 Ag and 8 Cu, and corners with 12 Ag. Through its 9 F, Ag2 shares faces with 5 Ag and 4 Cu, edges with 4 Ag, and corners with 8 Ag and 1 Cu. Through its 6 F, Cu shares faces with 8 Ag, and corners with 1 Ag and 5 Cu (Cu–F–Cu 176 to 180°).", "The Cu ions lie on a symmetry axis and, by a rough count from the net moment, may have their d level partly filled, and no run started from a Jahn–Teller distortion that alternates from ion to ion. So r²SCAN could have missed a gap that needs such a distortion, or an order of the orbitals or charges.", "Its electrons could fill whole bands, but these overlap the next by at least 0.91 eV."]}, "run_times": {"relaxation_and_ground_state": ["The learned potential PET-MAD, first guess at the structure, which DFT may not use (12 atoms): 15 s on 4 vCPUs (Intel Xeon).", "r²SCAN single point, 9 runs (12 atoms): from 10 s (243 k-points, light settings) to 23 s (243 k-points, spin-polarised, light settings) on 4 vCPUs (AMD EPYC), summing to 2.4 min.", "r²SCAN single point, 10 runs (spin-polarised, light settings): from 8 s (24 atoms, 100 k-points) to 81 s (48 atoms, 144 k-points) on 16 vCPUs (AMD EPYC), summing to 3.6 min.", "r²SCAN relaxation, 4 runs (12 atoms, spin-polarised): from 15 s (675 k-points, 2 steps) to 1.8 min (256 k-points, 8 steps) on 16 vCPUs (AMD EPYC), summing to 3.0 min.", "r²SCAN single point with band energies (12 atoms, 576 k-points, bands at 157 k-points, spin-polarised): 31 s on 16 vCPUs (AMD EPYC).", "Together these used 2.1 vCPU-hours."]}}